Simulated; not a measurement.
{"formula": "Ba2CuF6", "space_group": "I4/mmm", "property": "surface energy and band edges", "of": {"face": "(1 0 4)", "termination": "1.5 F (out of CuF6), with Ba at 1.12 Å, CuF4.5 (out of CuF6) at 1.39 Å and Ba at 1.64 Å beneath it as cut"}, "method": {"name": "r²SCAN on a slab", "program": "dft", "known_error": "Magnets with a gap are untested, and on ten faces of other crystals ionisation energies were on average 0.8 eV too low in r²SCAN and 0.4 eV off in HSE06, and up to 1.7 and 1.1 too low."}, "notes": ["The slab was started in the crystal's magnetic order, and no other was tried at the face.", "The band edges are the crystal's own, and leave out the face's states in the gap.", "The moments are sizes, for each element's outermost atoms, however deep those lie. Each is within a sphere whose radius is about 0.4 of its atom's shortest bond, so a change in that bond at the face changes the value by that alone.", "The cut isn't flat, but goes round some atoms.", "The cut breaks 25.3 Ba–F (2.61 to 3.09 Å) and 2.1 Cu–F (2.09 Å) bonds per nm², for the two new faces together.", "The slab's atoms weren't shaken in DFT, so any distortion that orders the orbitals at the face may have been missed. In our tests with a U on six faces whose ions have a choice of orbitals, shaking lowered two surface energies, by 12 and 23%.", "The slab is bare and stoichiometric. A learned potential (PET-OMat) chose its cut and starting positions, from which r²SCAN relaxed it, with its middle held. A reconstruction may have been missed.", "The remaining notes are on the crystal's structure and ground state.", "A measured crystal that otherwise matches it is reported with a distortion to a lower symmetry, which the calculated one lacks.", "A real form can lie above another if it is made at high pressure or temperature. DFT can also misrank two forms, as r²SCAN puts rutile above anatase, and hcp Co above bcc.", "r²SCAN can choose the wrong magnetic order, or give one to a crystal that really has none."], "caution": "Some of these results are doubtful; see the notes after them.", "structure": {"cell": {"a": 4.181, "c": 15.354}, "sites": [["Ba", "4e", 0, 0, 0.352], ["Cu", "2a", 0, 0, 0], ["F", "4c", 0, 0.5, 0], ["F", "4d", 0, 0.5, 0.25], ["F", "4e", 0, 0, 0.1206]], "relaxed_in": "r²SCAN", "starting_structure": "a calculated one from the Materials Project", "slab": {"atoms": 216, "thickness_A": 17.0, "surface_cell": {"a": 8.35, "b": 23.1, "gamma": 79.6}}}, "values": {"surface_energy_J_per_m2": 0.53, "ionisation_energy_eV": 5.4, "electron_affinity_eV": 4.69, "gap_at_face_eV": 0.32, "empty_surface_states_below_conduction_bottom_eV": 0.39, "tensile_surface_stress_averaged_over_directions_N_per_m": 0.0, "outer_atoms_move_out_from_slab_middle_A": {"F": {"least": -0.38, "greatest": -0.19}}, "moment_within_spheres_of_topmost_atoms_μB": {"Cu": 0.73}, "their_moment_within_spheres_in_the_crystal_μB": {"Cu": 0.74}}, "ground_state": {"method": "r²SCAN", "program": "dft", "energy_above_hull_meV_per_atom": 12, "magnetic_order": "antiferromagnetic"}, "notes_on_the_results": {"notes": ["Relaxing moves F atoms by up to 1.9 Å, so the values are of a face that has rearranged, and may no longer end as it was cut.", "The surface energy isn't converged with thickness, or else the two slabs' spins or orbitals are in different states: a thinner slab gives 0.61 J/m².", "Relaxed in a learned potential, the crystal itself gains a little by distorting, which may have lowered this surface energy by up to 0.03 J/m².", "HSE06 wasn't run on this slab, and so gives no band edges, but it gives the crystal a gap of 3.79 eV.", "The surface stress isn't converged with thickness: a thinner slab gives 0.3 N/m.", "Another cut of this face, which the learned potential puts about as low or lower, wasn't calculated to the end or failed a check.", "The remaining notes are on the crystal's structure and ground state.", "The crystal lies 12 meV per atom above another structure of this formula, a measured one (COD 7221242) in space group Cmce.", "Without a U, the gap in r²SCAN of a compound with moments on an open d shell can be several times too narrow."]}, "run_times": {"this_property": ["The learned potential PET-OMat, first guess at the structure, which DFT may not use (18 atoms): 8 s on 4 vCPUs (AMD EPYC).", "The learned potential PET-OMat, screening and relaxations of candidate slabs, 8 runs: from 10 s (at most 96 atoms) to 5.3 min (at most 96 atoms, 10 faces) on 16 vCPUs, summing to 18 min.", "r²SCAN single point, 17 runs (spin-polarised): from 28 s (18 atoms, 147 k-points) to 17 min (216 atoms, 8 k-points, cell with vacuum) on 16 vCPUs, summing to 92 min.", "r²SCAN single point, 4 runs (spin-polarised, cell with vacuum): from 10 min (216 atoms, 8 k-points) to 33 min (216 atoms, 21 k-points) on 32 vCPUs, summing to 80 min.", "r²SCAN relaxation in a fixed cell, 6 runs (spin-polarised, cell with vacuum): from 68 s (36 atoms, 18 k-points, 5 steps) to 8.2 min (108 atoms, 15 k-points, 7 steps) on 16 vCPUs (AMD EPYC), summing to 25 min.", "r²SCAN relaxation in a fixed cell, 2 runs (spin-polarised, cell with vacuum, 8 steps): 7.3 min (216 atoms, 3 k-points) and 9.8 min (162 atoms, 15 k-points) on 32 vCPUs (AMD EPYC).", "HSE06 single point with band energies (18 atoms, 36 k-points, bands at 1 k-point, spin-polarised): 60 s on 16 vCPUs (AMD EPYC).", "r²SCAN single point with band energies (18 atoms, 36 k-points, bands at 1 k-point, spin-polarised): 20 s on 4 vCPUs (AMD EPYC).", "r²SCAN single point with band energies, 2 runs (spin-polarised): 15 s (18 atoms, 80 k-points, bands at 1 k-point) and 22 min (162 atoms, 28 k-points, bands at 17 k-points, cell with vacuum) on 16 vCPUs (AMD EPYC).", "r²SCAN single point with band energies (216 atoms, 8 k-points, bands at 11 k-points, spin-polarised, cell with vacuum): 21 min on 32 vCPUs (Intel Xeon).", "HSE06 single point (36 atoms, 15 k-points, spin-polarised, cell with vacuum): 3.7 min on 16 vCPUs (AMD EPYC).", "HSE06 single point (108 atoms, 6 k-points, spin-polarised, cell with vacuum): 11 min on 32 vCPUs (AMD EPYC).", "Together these used 112 vCPU-hours.", "These runs were for 6 cuts of its faces together."]}}